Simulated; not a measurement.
{"formula": "Sr4MgGa2", "space_group": "R-3m", "property": "magnetic moments under pressure", "method": {"name": "r²SCAN, from cells of slightly less and more volume with the shape and atoms relaxed, at 0 K", "program": "dft", "known_error": "In our tests of r²SCAN on three strongly magnetic metals, the net moment's fall with pressure was within 12% of the measured one in two of them, but three times too small in YFe₂, and in 29 crystals whose d ln m/d ln V was 1 or more, another meta-GGA found no magnetic order in half, and typically differed by a factor of two in the rest."}, "caution": "The crystal's structure or ground state is in some doubt; see the notes after the results.", "values": {"log_moment_slope_with_log_volume": 0.62, "hydrostatic_bulk_modulus_GPa": 23.5}, "structure": {"cell": {"a": 5.571, "c": 27.175}, "sites": [["Sr", "6c", 0, 0, 0.1282], ["Sr", "6c", 0, 0, 0.3802], ["Mg", "3a", 0, 0, 0], ["Ga", "6c", 0, 0, 0.2557]], "relaxed_in": "r²SCAN", "starting_structure": "a calculated one from the Alexandria database"}, "ground_state": {"method": "r²SCAN", "program": "dft", "energy_above_hull_meV_per_atom": 79, "magnetic_order": "ferromagnetic", "kind_of_order_is_decided_in_this_method": false}, "notes_on_the_results": {"notes": ["With 2% less and more volume (steps of 0.02 in ln V), and the shape and atoms relaxed, in the same magnetic order, the pressure changes by +0.49 and −0.45 GPa, which is a bulk modulus of 23.5 GPa. Each 1% of volume changes a by 0.32% and c by 0.36%.", "The integral of the spin density's size, which is 0.11 μB per atom, changes by −1.22% when squeezed and by +1.28% when stretched, so d ln m/d ln V is 0.62. The net moment changes by −0.033 and +0.033 μB per formula unit.", "The remaining notes are on the crystal's structure and ground state.", "The magnetic order is undecided, since the lowest states are too close to rank with confidence. DFT often gives a metal weak moments that the real one lacks, so this one's may not be real."]}, "run_times": {"this_property": ["r²SCAN relaxation in a fixed cell, 5 runs (7 atoms, 392 k-points, spin-polarised): from 19 s (1 step) to 59 s (4 steps) on 16 vCPUs (Intel Xeon), summing to 3.1 min."]}}